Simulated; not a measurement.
{"formula": "VPdCu", "space_group": "P4/nmm", "property": "magnetocrystalline anisotropy and orbital moments", "method": {"name": "r²SCAN with spin–orbit coupling, in the projected form, by second variation, summed by tetrahedra", "program": "dft", "known_error": "On 20 ferromagnetic metals in our tests, given their measured structures and orders, it had the measured easy direction for 16 and the anisotropy constant within a factor of two for 10, but another order can reverse its sign. r²SCAN has no unique form for spins that can tilt. On 60 random magnets with small cells, in the DFT code but with smearing, older PAW data and coarser k-meshes, the spin–orbit part in its multicollinear form, which we trust less, differed from the projected form's by a median of 21%, and had the other sign for 6. In the projected form, second variation came within 10% of self-consistent runs for 56 of the 58 of those that had both."}, "notes": ["The anisotropy is for 0 K, and includes the dipolar energy. We haven't tested the orbital moments against measurements.", "The remaining notes are on the crystal's structure and ground state.", "r²SCAN can give a metal moments that are too large, or that the real one lacks, and can choose the wrong order."], "caution": "Some of these results are doubtful; see the notes after them.", "values": {"anisotropy_constant_MJ_per_m3": 0.066, "anisotropy_energy_meV_per_magnetic_atom": 0.016, "easy_axis": "c", "direction_is_clear_of_the_k_point_error": true, "spin_magnetisation_T": 0.15, "orbital_moments_μB": {"spins along c": {"V": -0.001}, "spins along a": {"V": -0.003}}}, "structure": {"origin_choice": 2, "cell": {"a": 3.008, "c": 8.812}, "sites": [["V", "2c", 0.25, 0.25, 0.0821], ["Pd", "2c", 0.25, 0.25, 0.7462], ["Cu", "2c", 0.25, 0.25, 0.4312]], "relaxed_in": "r²SCAN", "starting_structure": "a calculated one from the Alexandria database"}, "ground_state": {"method": "r²SCAN", "program": "dft", "energy_above_hull_meV_per_atom": 43, "magnetic_order": "ferromagnetic", "kind_of_order_is_decided_in_this_method": false}, "notes_on_the_results": {"notes": ["Spin–orbit coupling is added to the collinear state by second variation. In r²SCAN the spin moments within atomic spheres are V 0.49 μB.", "The easy axis is c. Spins at right angles to it, along a, cost 0.0164 meV per magnetic atom more, so K = 0.066 MJ/m³, to within about 0.019 from the k-points and how they are summed.", "In meV per magnetic atom, the energy along a less that along c is made of +0.0103 from spin–orbit coupling in second variation with smearing, +0.0095 from removing the smearing and −0.0034 from the dipolar fields between the atoms (without a sample's shape). Half the change in each element's spin–orbit energy is V −0.0561, Pd +0.0680, Cu −0.0030. That splits what two elements cause together equally between them, and would add up to the first part if second order were exact. The shares leave out what removing the smearing adds, so they are at best a rough guide to which element causes the anisotropy.", "Orbital moments are means over a site's atoms, projected on orthogonalised (Löwdin) atomic orbitals, in second variation, and positive where parallel to the atom's spin.", "The anisotropy field 2|K|/M would be 1.09 T and the hardness 1.90, but no field, magnetic hardness or energy product is given as a value where μ₀M is under 0.2 T.", "The elements' parts nearly cancel, so second variation may be far off a self-consistent result.", "The dipolar part is summed over the spin density of the run without spin–orbit coupling. It leaves out each atom's field on itself, taking an atom to be all the points that lie nearest to it. With touching spheres as the atoms, it would be −0.0033 meV per magnetic atom, in place of −0.0034.", "In its projected form, r²SCAN sees the spin density only along the direction that is being tested, so a tilt of the spins away from that direction has no exchange field.", "The finest k-mesh has 3,456 points. The directions' energies are summed on it by tetrahedra, which have no smearing but converge more slowly with the k-mesh. The density, the spin and orbital moments and the elements' shares have a Gaussian smearing of 0.1 eV. The PAW data and the cutoff, of 495 eV, are the defaults of the DFT code.", "The remaining notes are on the crystal's structure and ground state.", "The magnetic order is undecided, since the lowest states are too close to rank with confidence."]}, "run_times": {"this_property": ["r²SCAN single point (6 atoms, 432 k-points, spin-polarised): 11 s on 4 vCPUs (Intel Xeon).", "NumPy and SciPy, dipolar sum over the spin density: 2 s on 4 vCPUs (Intel Xeon).", "r²SCAN single point with force-theorem magnetic anisotropy, continued from the converged state (6 atoms, 432 k-points, 3,456-point k-mesh for the non-self-consistent bands, spin-polarised): 77 s on 4 vCPUs (Intel Xeon).", "Together these used 6.0 vCPU-minutes."]}}